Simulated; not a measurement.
{"formula": "Y2NiPt4Ga3", "space_group": "P-4m2", "property": "relaxed structure and formation energy", "method": {"name": "r²SCAN", "program": "our DFT code", "known_error": "On alloys and other crystals with few anions or none in our tests, it missed measured formation enthalpies by 0.05 eV per atom and volumes by 1.5% on average. Its competing phases and elements may have used any of our builds. Put on one zero, their energies agreed within 0.13 meV per atom in nine of ten, but about one magnetic run in fifty ended in another state."}, "notes": ["A learned potential took the relaxation's first steps, and DFT finished it. No distortion of lower symmetry was looked for, except any that an order of spins or orbitals brings, so the crystal may be unstable against one.", "The values with spin–orbit coupling rest on a further run, with no atom moved. All the others leave it out. In our tests on six compounds, our DFT code and VASP differed by 0.01 eV per atom on average in the coupling's effect on the formation energy.", "The hull is built from a list of measured and predicted phases of these elements, in the same method. Most of those were relaxed by a learned potential and then loosely by DFT, which in a few left the potential's cell as it was.", "In our tests the cohesive energies of 22 transition metals missed by 0.4 eV per atom on average, and a compound carries its elements' errors in proportion.", "The states at the Fermi level are averaged over about 0.1 eV.", "A label such as Pt1 counts that element's sites, in the structure's order.", "The formation energy is relative to hcp Y (ferromagnetic in r²SCAN, unlike the real metal; the moments lower that metal by about 40 meV per Y atom), ferromagnetic fcc Ni, fcc Pt and α-Ga.", "Our list of phases has no other structure of this formula, so none was compared."], "structure": {"cell": {"a": 4.039, "c": 10.909}, "sites": [["Y", "2g", 0, 0.5, 0.2424], ["Ni", "1a", 0, 0, 0], ["Pt", "1c", 0.5, 0.5, 0.5], ["Pt", "1d", 0, 0, 0.5], ["Pt", "2g", 0, 0.5, 0.8599], ["Ga", "1b", 0.5, 0.5, 0], ["Ga", "2g", 0, 0.5, 0.6359]], "relaxed_in": "r²SCAN", "before_relaxation": {"source": "a calculated one from the Alexandria database", "space_group": "P-4m2", "cell": {"a": 4.06, "c": 11.083}, "sites": [["Y", "2g", 0, 0.5, 0.2394], ["Ni", "1a", 0, 0, 0], ["Pt", "1c", 0.5, 0.5, 0.5], ["Pt", "1d", 0, 0, 0.5], ["Pt", "2g", 0, 0.5, 0.8586], ["Ga", "1b", 0.5, 0.5, 0], ["Ga", "2g", 0, 0.5, 0.6363]]}}, "values": {"formation_energy_eV_per_atom": -0.951, "energy_above_hull_meV_per_atom": 59, "cohesive_energy_eV_per_atom": 5.36, "band_gap_eV": 0.0, "states_at_fermi_level_per_eV_per_atom": 0.47, "unenhanced_sommerfeld_coefficient_mJ_per_K2_per_mol_of_atoms": 1.11, "density_g_per_cm3": 11.44, "volume_Å3_per_atom": 17.79, "magnetic_order": "none", "formation_energy_with_spin_orbit_eV_per_atom": -0.935, "band_gap_with_spin_orbit_eV": 0.0, "states_at_fermi_level_with_spin_orbit_per_eV_per_atom": 0.48, "dimensions_of_bonding": 3, "is_polar": false, "nearest_neighbours_Å": {"Pt–Ga": 2.44, "Ni–Pt": 2.53, "Y–Pt": 3.07}, "neighbours": {"Y": "8 Pt (4 at 3.07 and 4 at 3.46 Å), 6 Ga (4 at 3.15 and 2 at 3.33 Å) and 2 Ni at 3.33 Å", "Ni": "4 Pt at 2.53 Å, 4 Ga at 2.86 Å and 4 Y at 3.33 Å [distorted cuboctahedron]", "Pt1 and Pt2": "4 Ga at 2.51 Å, 4 Pt at 2.86 Å and 4 Y at 3.46 Å [distorted cuboctahedron]", "Pt3": "3 Ga (1 at 2.44 and 2 at 2.53 Å), 2 Ni at 2.53 Å and 4 Y at 3.07 Å", "Ga1": "4 Pt at 2.53 Å, 4 Ni at 2.86 Å and 4 Y at 3.33 Å [distorted cuboctahedron]", "Ga2": "5 Pt (1 at 2.44 and 4 at 2.51 Å) and 4 Y at 3.15 Å"}, "lowest_mixture_of_other_formulas": [{"formula": "Y4Pt7Ga6", "space_group": "Im-3m", "share_of_atoms": 0.453, "formation_energy_eV_per_atom": -1.127, "structure_is_from": "our own calculations"}, {"formula": "Y6Pt13Ga4", "space_group": "Im-3m", "share_of_atoms": 0.307, "formation_energy_eV_per_atom": -1.173}, {"formula": "Ni5Ga3", "space_group": "Cmmm", "share_of_atoms": 0.16, "formation_energy_eV_per_atom": -0.359, "structure_is_from": "the Materials Project"}, {"formula": "YPt3Ga2", "space_group": "P6_3/mmc", "share_of_atoms": 0.08, "formation_energy_eV_per_atom": -1.028, "structure_is_from": "Alexandria"}], "energy_above_that_mixture_meV_per_atom": 59}, "notes_on_the_results": {"notes": ["No lower state came from starting with parallel or opposed spins."]}, "run_times": {"relaxation_and_ground_state": ["The learned potential PET-OMat, first guess at the structure, which DFT may not use (10 atoms): 7 s on 4 vCPUs (AMD EPYC).", "Our DFT code, r²SCAN single point, 8 runs (10 atoms): from 8 s (200 k-points, light settings) to 20 s (486 k-points) on 4 vCPUs (AMD EPYC), summing to 1.8 min.", "Our DFT code, r²SCAN single point, 3 runs (20 atoms, spin-polarised, light settings): from 21 s (100 k-points) to 32 s (128 k-points) on 16 vCPUs, summing to 76 s.", "Our DFT code, r²SCAN relaxation (10 atoms, 200 k-points, 5 steps): 21 s on 4 vCPUs (AMD EPYC).", "Our DFT code, r²SCAN single point with band energies (10 atoms, 256 k-points, bands at 126 k-points): 13 s on 16 vCPUs (AMD EPYC).", "Our DFT code, r²SCAN single point with density of states (10 atoms, 147 k-points, 1,176-point k-mesh for the density of states): 25 s on 4 vCPUs (AMD EPYC).", "Our DFT code, r²SCAN+SOC single point with density of states (10 atoms, 147 k-points, 1,176-point k-mesh for the density of states): 31 s on 16 vCPUs (AMD EPYC).", "Together these used 43 vCPU-minutes."]}}